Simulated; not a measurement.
{"formula": "Cs3SbBr2F6", "space_group": "C2/m", "property": "band gap", "method": {"name": "HSE06, without phonons or spin–orbit coupling, but for the values that name the coupling", "program": "dft", "known_error": "In our tests on 31 oxides and halides of Zn, Cd, Ga, In, Ge, Sn or Sb, HSE06's gap was nearly always narrower than the measured one, by 0.55 eV on average."}, "notes": ["The change that spin–orbit coupling makes to the gap is from HSE06 made self-consistent with it."], "values": {"band_gap_eV": 3.84, "gap_type": "direct", "valence_top_at": "Γ", "conduction_bottom_at": "Γ", "least_direct_gap_eV": 3.84, "band_gap_with_spin_orbit_eV": 3.72, "least_direct_gap_with_spin_orbit_eV": 3.72}, "structure": {"cell": {"a": 17.456, "b": 8.321, "c": 5.533, "beta": 90.2}, "sites": [["Cs", "2a", 0, 0, 0], ["Cs", "4f", 0.25, 0.25, 0.5], ["Sb", "2d", 0, 0.5, 0.5], ["Br", "4i", 0.1983, 0, 0.9995], ["F", "4i", 0.3907, 0, 0.5043], ["F", "8j", 0.0013, 0.3362, 0.7372]], "relaxed_in": "r²SCAN", "starting_structure": "a calculated one from the Alexandria database"}, "ground_state": {"method": "r²SCAN", "program": "dft", "energy_above_hull_meV_per_atom": 65, "band_gap_eV": 3.09, "band_gap_with_spin_orbit_eV": 2.99, "magnetic_order": "none"}, "notes_on_the_results": {"notes": ["The remaining notes are on the crystal's structure and ground state.", "The crystal's structure is within 0.1 Å of space group Cmmm."]}, "run_times": {"this_property": ["HSE06 single point with band energies (12 atoms, 15 k-points, bands at 5 k-points): 28 s on 16 vCPUs (Intel Xeon).", "HSE06 single point (12 atoms, 9 k-points): 19 s on 16 vCPUs (Intel Xeon).", "HSE06+SOC single point (12 atoms, 9 k-points): 53 s on 16 vCPUs (Intel Xeon).", "Together these used 27 vCPU-minutes."]}}